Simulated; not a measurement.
{"formula": "C20H18B2N2O12", "space_group": "P-1", "property": "Bader charges", "method": {"name": "r²SCAN+rVV10, with Bader's analysis of the density", "program": "our DFT code", "known_error": "In our tests on over 100 crystals, our DFT code's and VASP's mean charges of an element differed by 0.01 e in the median, and by about 0.3 e at most, in perchlorates, where our DFT code's match a calculation with all the electrons."}, "notes": ["Sites are numbered by element in the order of the structure's list, and are given only where an element's atoms differ by 0.05 e or more.", "A Bader charge is not an oxidation state: in a salt it's usually smaller, and in an alloy it also counts how the atoms share the space.", "Our own script averages the atoms' charges, and gives any maximum of the density on a bond between two like atoms of a non-metal or metalloid to those atoms.", "The remaining notes are on the crystal's structure and ground state.", "In a crystal of molecules, the gap in r²SCAN+rVV10 was typically 35 to 45% narrower than by G₀W₀ in our tests."], "values": {"mean_charges_e": {"C": 0.38, "H": 0.35, "B": 2.32, "O": -1.32, "N": -1.38}, "charges_of_unlike_sites_e": {"C1": -0.03, "C2": -0.52, "C3": 1.71, "C4": 0.47, "C5": 0.0, "C6": -0.02, "C7": -0.03, "C8": 1.75, "C9": 0.04, "C10": 0.47, "H1": 0.15, "H2": 0.15, "H3": 0.54, "H4": 0.66, "H5": 0.13, "H6": 0.64, "H7": 0.64, "H8": 0.12, "H9": 0.12, "O1": -1.26, "O2": -1.46, "O3": -1.24, "O4": -1.46, "O5": -1.26, "O6": -1.25}, "mean_basin_volumes_Å3": {"C": 9.4, "H": 3.8, "B": 1.9, "O": 16.7, "N": 12.6}}, "structure": {"cell": {"a": 6.246, "b": 8.883, "c": 9.462, "alpha": 82.11, "beta": 71.45, "gamma": 88.92}, "sites": [["C", "2i", 0.0066, 0.0622, 0.1293], ["C", "2i", 0.029, 0.381, 0.7186], ["C", "2i", 0.0355, 0.1048, 0.2718], ["C", "2i", 0.0353, 0.3005, 0.6018], ["C", "2i", 0.1635, 0.959, 0.0621], ["C", "2i", 0.1633, 0.8937, 0.9365], ["C", "2i", 0.2002, 0.3551, 0.7839], ["C", "2i", 0.3464, 0.7786, 0.8919], ["C", "2i", 0.369, 0.2525, 0.7324], ["C", "2i", 0.3655, 0.1773, 0.6153], ["H", "2i", 0.0888, 0.6883, 0.4564], ["H", "2i", 0.1995, 0.4156, 0.876], ["H", "2i", 0.1989, 0.1462, 0.4634], ["H", "2i", 0.244, 0.7757, 0.6986], ["H", "2i", 0.2935, 0.9258, 0.1119], ["H", "2i", 0.3138, 0.3678, 0.0816], ["H", "2i", 0.4285, 0.4115, 0.2792], ["H", "2i", 0.5012, 0.2319, 0.783], ["H", "2i", 0.4926, 0.0975, 0.5685], ["B", "2i", 0.1673, 0.5045, 0.2292], ["O", "2i", 0.1214, 0.8214, 0.6414], ["O", "2i", 0.1779, 0.4304, 0.1111], ["O", "2i", 0.202, 0.062, 0.3086], ["O", "2i", 0.3104, 0.4858, 0.312], ["O", "2i", 0.3792, 0.725, 0.7676], ["O", "2i", 0.4579, 0.7403, 0.9775], ["N", "2i", 0.1993, 0.2024, 0.5537]], "relaxed_in": "r²SCAN+rVV10", "starting_structure": "a measured one from the Crystallography Open Database"}, "ground_state": {"method": "r²SCAN+rVV10", "program": "our DFT code", "energy_above_hull_meV_per_atom": 205, "magnetic_order": "none"}, "run_times": {"this_property": ["Our DFT code, r²SCAN+rVV10 single point with Bader charges (54 atoms, 96 k-points): 40 s on 16 vCPUs (Intel Xeon)."]}}